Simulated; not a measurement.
{"material": "P4₂/mnm IrO₂(101) on P6₃/mmc Ti(10-11)", "family": "joints between two conductors", "design": {"substrate": "Ti", "film": "IrO2", "fit": 1}, "method": "One abrupt interface between two stoichiometric slabs in vacuum, at 0 K, with the film strained to the substrate. Indices are on the axes of each space group's standard setting. Each crystal was relaxed beforehand in r²SCAN+rVV10 in VASP. The learned potential PET-MAD ranked its faces and endings, and with D3 chose the arrangement, and but for magnetic metals and some other magnets set the film's thinning and inner displacements and each slab's far face, which DFT holds as they are. r²SCAN+rVV10 in our DFT code (PAW, 480 eV, dipole correction) relaxed up to 6 Å on each side of the interface, and the same atoms of each slab alone, for up to three pairs of endings. The values are those of the pair with the highest work of separation less the cost of its two cuts, which is the potential's less what the bare slabs gain in DFT.", "check_against_measurements": {"summary": "The works were compared with published values for 30 pairs. The 6 pairs of solid elements, whose values rest on estimated surface energies, were 0.27 J/m² off (root mean square), but the 24 of a metal on a carbide, nitride or boride, mostly measured as liquid drops and then raised by 28% (the median by which the solid metals' calculated surface energies exceed their liquids' measured surface tensions), were 1.3 J/m² too high on average, and their differences hardly beat predicting none (1.15 against 1.26 J/m²). The work functions of 41 faces, nearly all of elements, were 0.31 eV off, and 0.11 eV too low on average. Works between other compounds, and the distance, are unchecked. About a fifth of the library was added after this comparison: most of its magnets, ordered alloys and semimetals, every crystal of over 24 atoms, and those with Pr, Nd or a noble gas.", "properties": {"work of separation": {"bar": "missed, with an error in a change of 1.18 J/m², against a bar of 0.45 and 1.44 for predicting no change", "least_change_taken_as_resolved": "1.45 J/m²"}, "contact potential": {"bar": "missed, with an error in a change of 0.41 eV, against a bar of 0.30 and 0.82 for predicting no change", "least_change_taken_as_resolved": "0.45 eV"}}}, "warnings": ["Nothing tests how far the two crystals would react in time, or whether this interface could be grown. Other faces, endings or oxygen contents can give very different values."], "caution": "Some of these results are doubtful; see the notes after them.", "substrate": {"formula": "Ti", "space_group": "P6_3/mmc", "lattice_lengths_A": [2.93, 2.93, 4.638], "face": "(10-11)", "cells_in_the_ending": 1, "outer_planes_before_relaxing": "Ti, Ti at 0.4 Å, Ti at 2.2 Å, Ti at 2.6 Å", "bare_work_function_eV": 4.04}, "film": {"formula": "IrO2", "space_group": "P4_2/mnm", "lattice_lengths_A": [4.47, 4.47, 3.159], "face": "(101)", "cells_in_the_ending": 1, "outer_planes_before_relaxing": "O₂, Ir₂ at 0.8 Å, O₂ at 1.6 Å, O₂ at 2.6 Å", "on_the_relaxed_bare_face": "each element's outermost atom lies at a depth of 0.0 Å for O and 0.8 Å for Ir", "note": "The lattice lengths are the unstrained crystal's, and the bare levels the strained film's.", "bare_work_function_eV": 5.4}, "fit": "2 cells of IrO₂(101) on 3 of Ti(10-11), with [1-1-1] along [1-10-1], in 46.5 Å² and 96 atoms; the film is strained by −1.7% and −3.4% in the plane and +2.0% along its normal", "values": {"work_of_separation_J_per_m2": 7.44, "shortest_distance_across_A": 1.84, "contact_potential_eV": 1.36}, "standard_errors": {}, "definitions": {"work_of_separation_J_per_m2": "The energy to part the interface into two relaxed slabs, with the film still strained.", "shortest_distance_across_A": "The shortest distance between an atom of the substrate and one of the film.", "contact_potential_eV": "The film's work function less the substrate's, on the bare faces that join."}, "search": ["the learned potential PET-MAD, with D3's dispersion, relaxed 32 placings, and has a work of separation of 7.80 J/m² for this one", "Ti ends, before relaxing and in one cell of its face, in Ti, Ti at 0.4 Å, Ti at 2.2 Å, Ti at 2.6 Å", "IrO₂ ends, before relaxing and in one cell of its face, in O₂, Ir₂ at 0.8 Å, O₂ at 1.6 Å, O₂ at 2.6 Å"], "other_endings": [], "bonding": "shortest distance across 1.84 Å (O–Ti, the film's atom first); contacts within 1.17 times their covalent radii and 0.7 Å of both atoms' shortest: O–Ti 32.3 per nm² at 1.84–2.41 Å, Ir–Ti 15.1 per nm² at 2.40–2.62 Å", "structure": {"cell_A": [[-4.395, -5.286, 0.0], [4.395, -5.286, 0.0], [0.0, 0.0, 38.4]], "symbols": "Ti Ti Ti Ti Ti Ti Ti Ti Ti Ti Ti Ti Ti Ti Ti Ti Ti Ti Ti Ti Ti Ti Ti Ti Ti Ti Ti Ti Ti Ti Ti Ti Ti Ti Ti Ti O O Ir Ir O O O O Ir Ir O O O O Ir Ir O O O O Ir Ir O O O O Ir Ir O O O O Ir Ir O O O O Ir Ir O O O O Ir Ir O O O O Ir Ir O O O O Ir Ir O O", "substrate_atoms": 36, "positions_from_the_learned_potential_A": [[2.92, -5.4, 6.78], [-0.01, -2.55, 7.17], [-1.46, -4.28, 8.81], [2.93, -6.69, 9.24], [-0.0, -3.04, 11.08], [-0.0, -0.2, 11.45], [-1.46, -1.82, 13.3], [-0.02, -4.29, 13.63], [0.07, -0.58, 15.69], [-1.53, -3.06, 15.85], [0.05, -4.71, 17.89], [-0.09, -1.93, 18.42], [-2.94, -5.4, 6.78], [-1.48, -7.84, 7.17], [1.47, -4.28, 8.81], [-2.93, -6.69, 9.24], [-1.47, -8.33, 11.08], [-1.46, -5.48, 11.45], [1.46, -1.82, 13.3], [2.93, -4.28, 13.69], [-1.45, -5.89, 15.54], [1.33, -2.97, 15.82], [2.84, -4.58, 17.74], [-1.65, -7.05, 18.1], [-0.01, -5.4, 6.78], [1.45, -7.84, 7.17], [0.0, -9.56, 8.81], [-0.0, -6.69, 9.24], [1.46, -8.33, 11.08], [1.46, -5.48, 11.45], [0.0, -7.11, 13.3], [-2.95, -4.28, 13.64], [1.46, -5.93, 15.53], [0.02, -8.4, 15.77], [-3.15, -4.55, 18.86], [1.1, -7.26, 17.97], [0.99, -2.78, 31.61], [-4.02, -5.42, 31.62], [-0.3, -1.67, 30.78], [-2.72, -4.32, 30.78], [-1.79, -5.93, 29.98], [-1.24, -8.57, 29.98], [-3.37, -4.51, 28.92], [0.35, -1.87, 28.93], [-0.43, -8.79, 28.16], [-2.59, -6.14, 28.16], [-1.82, -7.75, 27.33], [-1.21, -5.11, 27.33], [-3.41, -6.32, 26.33], [0.38, -8.96, 26.33], [3.98, -5.28, 25.51], [1.78, -2.64, 25.51], [-1.86, -4.27, 24.71], [-1.18, -6.9, 24.71], [0.99, -2.8, 23.69], [-4.04, -5.45, 23.68], [-0.45, -1.78, 22.91], [-2.63, -4.4, 22.87], [-1.83, -6.03, 22.15], [-1.17, -8.63, 22.08], [-3.35, -4.45, 20.85], [0.3, -2.01, 21.03], [-0.44, -3.63, 20.19], [-2.55, -6.47, 20.27], [1.39, -3.2, 17.78], [-1.26, -5.25, 19.25], [0.99, -8.06, 31.61], [0.38, -5.42, 31.62], [-0.3, -6.96, 30.78], [1.67, -4.32, 30.78], [2.6, -5.93, 29.98], [-1.24, -3.29, 29.98], [1.02, -4.51, 28.92], [0.35, -7.15, 28.93], [-0.43, -3.5, 28.16], [1.8, -6.14, 28.16], [-1.82, -2.46, 27.33], [3.19, -5.11, 27.33], [0.99, -6.32, 26.33], [0.38, -3.68, 26.33], [-0.41, -5.28, 25.51], [1.78, -7.92, 25.51], [2.58, -4.24, 24.69], [-1.21, -1.6, 24.72], [0.99, -8.08, 23.69], [0.41, -5.43, 23.7], [-0.39, -7.01, 22.89], [1.82, -4.39, 22.87], [2.6, -6.01, 22.1], [-1.21, -3.4, 22.18], [1.09, -4.5, 20.98], [0.31, -6.98, 20.96], [-0.55, -8.5, 20.07], [1.79, -6.06, 20.06], [-1.91, -2.55, 19.25], [3.58, -5.28, 19.28]], "relaxed_positions_A": [[2.92, -5.4, 6.78], [-0.01, -2.55, 7.17], [-1.46, -4.28, 8.81], [2.93, -6.69, 9.24], [-0.0, -3.04, 11.08], [0.0, -0.2, 11.45], [-1.46, -1.82, 13.3], [-0.01, -4.27, 13.65], [0.06, -0.62, 15.7], [-1.52, -3.08, 15.86], [0.03, -4.72, 17.92], [-0.08, -1.98, 18.4], [-2.94, -5.4, 6.78], [-1.48, -7.84, 7.17], [1.47, -4.28, 8.81], [-2.93, -6.69, 9.24], [-1.47, -8.33, 11.08], [-1.46, -5.48, 11.45], [1.46, -1.82, 13.3], [2.94, -4.28, 13.69], [-1.42, -5.91, 15.54], [1.39, -2.98, 15.82], [2.81, -4.62, 17.79], [-1.63, -7.1, 18.15], [-0.01, -5.4, 6.78], [1.45, -7.84, 7.17], [0.0, -9.56, 8.81], [-0.0, -6.69, 9.24], [1.46, -8.33, 11.08], [1.46, -5.48, 11.45], [0.0, -7.11, 13.3], [-2.94, -4.26, 13.65], [1.49, -5.95, 15.5], [0.03, -8.4, 15.79], [-3.14, -4.53, 18.79], [1.17, -7.21, 17.95], [0.95, -2.77, 31.63], [-4.06, -5.42, 31.63], [-0.35, -1.67, 30.8], [-2.76, -4.31, 30.8], [-1.84, -5.93, 30.0], [-1.28, -8.57, 30.0], [-3.41, -4.5, 28.94], [0.31, -1.86, 28.94], [-0.47, -8.78, 28.18], [-2.63, -6.14, 28.18], [-1.86, -7.75, 27.35], [-1.25, -5.11, 27.35], [-3.45, -6.32, 26.35], [0.34, -8.96, 26.35], [3.94, -5.28, 25.53], [1.74, -2.63, 25.53], [-1.9, -4.26, 24.71], [-1.23, -6.89, 24.72], [0.96, -2.8, 23.72], [-4.08, -5.44, 23.7], [-0.48, -1.78, 22.93], [-2.69, -4.38, 22.88], [-1.89, -6.01, 22.14], [-1.2, -8.62, 22.1], [-3.37, -4.39, 20.84], [0.31, -2.01, 21.11], [-0.46, -3.6, 20.22], [-2.6, -6.44, 20.24], [1.4, -3.24, 17.77], [-1.29, -5.23, 19.24], [0.95, -8.06, 31.63], [0.34, -5.42, 31.63], [-0.35, -6.96, 30.8], [1.63, -4.31, 30.8], [2.56, -5.93, 30.0], [-1.28, -3.28, 30.0], [0.98, -4.5, 28.94], [0.31, -7.15, 28.94], [-0.47, -3.5, 28.18], [1.76, -6.14, 28.18], [-1.86, -2.46, 27.35], [3.15, -5.11, 27.35], [0.94, -6.32, 26.35], [0.34, -3.67, 26.35], [-0.45, -5.28, 25.53], [1.74, -7.92, 25.53], [2.55, -4.23, 24.71], [-1.25, -1.59, 24.73], [0.95, -8.06, 23.7], [0.36, -5.41, 23.72], [-0.44, -6.99, 22.9], [1.79, -4.38, 22.89], [2.55, -6.01, 22.12], [-1.26, -3.38, 22.19], [1.06, -4.48, 21.02], [0.26, -6.96, 21.0], [-0.56, -8.49, 20.09], [1.76, -6.05, 20.09], [-1.91, -2.52, 19.25], [3.53, -5.22, 19.38]], "largest_force_eV_per_A": 0.068}, "notes_on_the_results": {"warnings": ["The joined cell has rearranged, moving an atom of O in IrO₂ by 2.2 Å, and another search could end elsewhere.", "The crystals have begun to react or mix, and the values include that. These atoms have lost at least half of their shortest bonds to their own crystal, and are bonded to the other: 1 O of IrO₂ (from Ir to Ti)."]}, "run_times": ["structure search with the learned potential PET-MAD and D3 (96 atoms): 284 s on 16 vCPUs (AMD EPYC).", "r²SCAN+rVV10 relaxation of a slab in our DFT code, 3 runs (36 to 96 atoms): 63 to 467 s each on 16 vCPUs (AMD EPYC, Intel Xeon).", "r²SCAN+rVV10 single point of a slab in our DFT code, 3 runs (36 to 96 atoms): 43 to 887 s each on 16 vCPUs (AMD EPYC, Intel Xeon)."]}